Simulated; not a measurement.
{"formula": "CrSi2", "space_group": "P6_222", "property": "point defect", "of": {"defect": "Si vacancy"}, "method": {"name": "DD-RSH-CAM supercell at one k-point, with the atoms held where r²SCAN left them after a search in PBEsol, and corrected for its size", "program": "VASP 6.6.1, with our DFT code for the band gap and the permittivities, and pydefect 0.10.1 for the correction", "known_error": "This sort of defect wasn't checked systematically, but donors' levels deeper than 0.1 eV were 0.4 eV from measured ones on average, and anion vacancies' 0.2 eV."}, "notes": ["Charges from +2 to −4 were calculated, in a supercell of 72 atoms whose images lie 9.9 Å apart. There, at one mean-value k-point, away from Γ, VASP relaxed ten defect structures with PBEsol, and then, with r²SCAN, the best at each charge that the defect held. A relaxation stops, often at its first step in the second functional, once it is predicted to gain under 4 meV more in the first or 8 meV in the second, and that gain is counted. One that runs out of steps may have up to 50 meV left. The size correction (after Kumagai and Oba) uses a static permittivity of 49 to 56 by axis.", "VASP then ran DD-RSH-CAM on one of the defect's structures and on the perfect cell, with the atoms held. Those are the states that were stable in r²SCAN or might become so, and the hybrid hasn't tested any other charge. The valence-band top is the perfect cell's highest level, moved by r²SCAN's step from its k-point to the true top, and the gap of 1.3 eV is DD-RSH-CAM's by our DFT code. DD-RSH-CAM's share of exact exchange falls from 100% at short range to 4% at long range, which is the inverse of the crystal's electronic permittivity, and is half way between at 0.3 Å. Where a band edge is made of d levels whose shell isn't full, DD-RSH-CAM's gap can be far too wide: by 1 to 3 eV in the monoxides from MnO to NiO (Liu et al., 2020, J. Phys.: Condens. Matter 32, 015502). In our tests it is 0.7 eV too wide in TiO₂, whose shell is empty, and in LiCoO₂, whose cobalt has no moment, it is 6.5 eV where HSE06 gives 4.2.", "The remaining notes are on the crystal's structure and ground state.", "A real form can lie above another if it is made at high pressure or temperature. DFT can also misrank two forms, as r²SCAN puts rutile above anatase, and hcp Co above bcc.", "r²SCAN puts the magnetic metals Cr, Fe and Co too low in energy beside many of their compounds, so one that has been made can seem unstable, most of all where that element is among its competing phases.", "In an intermetallic compound, boride, carbide or silicide of a transition metal, the gap in r²SCAN can be too wide as well as too narrow."], "caution": "Some of these results are doubtful; see the notes after them.", "structure": {"cell": {"a": 4.365, "c": 6.314}, "sites": [["Cr", "3c", 0.5, 0, 0], ["Si", "6i", 0.1662, 0.3324, 0]], "relaxed_in": "r²SCAN", "starting_structure": "a measured one from the Crystallography Open Database"}, "values": {"host_band_gap_eV": 1.35, "stable_charges": null, "transition_levels": [{"charges": "0/-1", "above_valence_band_eV": null, "below_conduction_band_eV": null}, {"charges": "-1/-2", "above_valence_band_eV": null, "below_conduction_band_eV": null}, {"charges": "-2/-3", "above_valence_band_eV": null, "below_conduction_band_eV": null}, {"charges": "-3/-4", "above_valence_band_eV": null, "below_conduction_band_eV": null}]}, "ground_state": {"method": "r²SCAN", "program": "our DFT code", "energy_above_hull_meV_per_atom": 21, "magnetic_order": "none"}, "notes_on_the_results": {"notes": ["As the Fermi level rises through the gap, the defect's charge seems to go from 0 to −1, then −2, then −3, then −4. (0/−1) isn't settled: at a charge of 0, a further hole may well be held like the one before it, but this method can't show by how much. (−1/−2) isn't settled: at a charge of −1, a further hole may well be held like the one before it, but this method can't show by how much. (−2/−3) isn't settled: at a charge of −2, a further hole may well be held like the one before it, but this method can't show by how much. (−3/−4) isn't settled: at a charge of −3, its hole might trap itself in so polar a crystal, and no distortion that would trap it was calculated. It isn't known whether the defect can turn positive.", "Counting from the valence-band top, the study from r²SCAN's energies, in HSE06's gap of 1.4 eV, has (0/−1) not settled; (−1/−2) not settled; (−2/−3) not settled; (−3/−4) not settled. Not all of that study's levels are settled.", "At a charge of −4, its 5 nearest Cr (at first 2.45 to 2.52 Å away) move about 0.1 Å outwards, and its 5 nearest Si (at first 2.45 to 2.52 Å away) move about 0.2 Å inwards.", "The remaining notes are on the crystal's structure and ground state.", "The crystal lies 21 meV per atom above another structure of this formula, one from the Materials Project in space group I4/mmm."]}, "run_times": {"this_property": ["Our DFT code, r²SCAN DFPT permittivity and Born charges with their ground state (9 atoms, 486 k-points, 486-point k-mesh for the density and further k-points of its own for the field's response): 17 s on 16 vCPUs (Intel Xeon).", "Our DFT code, RPA@r²SCAN dielectric matrix at one q-point with its ground state (9 atoms, 2×2×2 k-mesh, 935 empty bands, 150 eV screening cutoff): 10 s on 16 vCPUs (Intel Xeon).", "Our DFT code, DD-RSH-CAM single point (9 atoms, 180 k-points): 19 s on 16 vCPUs (AMD EPYC).", "Our DFT code, DD-RSH-CAM's screened stand-in single point with band energies (9 atoms, 180 k-points, bands at 2 k-points): 36 s on 16 vCPUs (AMD EPYC).", "Our DFT code, r²SCAN single point (9 atoms, 108 k-points): 5 s on 4 vCPUs (AMD EPYC).", "Our DFT code, HSE06 single point with band energies (9 atoms, 180 k-points, bands at 2 k-points): 39 s on 16 vCPUs (AMD EPYC).", "Our DFT code, r²SCAN single point with band energies (9 atoms, 245 k-points, bands at 4 k-points): 5 s on 4 vCPUs (AMD EPYC).", "Our DFT code, r²SCAN DFPT Γ-point phonons, permittivity and Born charges with their ground state (9 atoms, 486 k-points, 486-point k-mesh for the density and further k-points of its own for the field's response): 30 s on 16 vCPUs (AMD EPYC).", "pydefect, finite-size charge corrections, 10 runs: 2 to 3 s each on 4 vCPUs (AMD EPYC), summing to 23 s.", "Its runs, timed or not, include those on the perfect crystal, and the semilocal search for the defect's structures."]}}